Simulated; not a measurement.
{"formula": "RbNa2Bi", "space_group": "Pmmn", "property": "refractive index and optical absorption", "method": {"name": "r²SCAN+rVV10 by independent particles, moved to HSE06's gap, without excitons, local fields, phonons or spin–orbit coupling", "program": "dft", "known_error": "In our test on PbTe, whose gap spin–orbit coupling nearly closes, this method falsely made it a solar cell of 28% efficiency."}, "notes": ["If p, d or f levels of Bi form a band edge, spin–orbit coupling mixes them, which can shrink the spread between polarisations.", "The remaining notes are on the crystal's structure and ground state.", "Without spin–orbit coupling, the gap in r²SCAN+rVV10 of a compound of Pb, Bi or Po can be far wider than the real one, as it is in PbTe and Bi₂Te₃.", "With spin–orbit coupling a gap in r²SCAN+rVV10 is usually too narrow, so it needn't be nearer the real one than the gap without."], "caution": "Some of these results are doubtful; see the notes after them.", "values": {"refractive_index_at_long_wavelengths": 3.03, "electronic_permittivity": 9.15, "refractive_index_at_589_nm": 3.48, "refractive_index_at_589_nm_by_polarisation": {"along a": 3.64, "along b": 3.22, "along c": 3.56}, "birefringence_at_long_wavelengths": 0.236, "birefringence_at_589_nm": 0.416, "abbe_number": null, "onset_of_direct_absorption_at_1_per_μm_eV": 0.57, "onset_above_band_gap_eV": 0.26, "onset_of_direct_absorption_at_10_per_μm_eV": 1.73, "direct_absorption_at_589_nm_per_μm": 23, "efficiency_of_an_ideal_solar_cell_0.5_μm_thick_by_direct_absorption_percent": 4.8}, "structure": {"origin_choice": 2, "cell": {"a": 5.465, "b": 7.406, "c": 7.349}, "sites": [["Rb", "2a", 0.25, 0.25, 0.0915], ["Na", "4e", 0.25, 0.0297, 0.6184], ["Bi", "2b", 0.25, 0.75, 0.2844]], "relaxed_in": "r²SCAN+rVV10", "starting_structure": "a calculated one from the Alexandria database"}, "ground_state": {"method": "r²SCAN+rVV10", "program": "dft", "energy_above_hull_meV_per_atom": 15, "magnetic_order": "none"}, "notes_on_the_results": {"notes": ["Spin–orbit coupling takes much of HSE06's gap, so this spectrum, which lacks it, may be far from the real one.", "Every transition is moved up by 0.03 eV, which makes the least direct gap 0.30 eV, as in HSE06. That is also its band gap.", "The transition across r²SCAN+rVV10's least direct gap, at Γ, is allowed: its Kane energy 2|p|²/m is 1.75 eV, as a mean over polarisations (5.3 along a, 0.00 along b and 0.00 along c).", "Some polarisation reaches 1 per μm at 0.34 eV, and at 0.64 eV all of them do, a spread of 0.30 eV. By axis, it is first reached at 0.34 eV along a, 0.64 eV along b and 0.60 eV along c.", "Up to 7 eV, the mean ε₂, smoothed by 0.1 eV, has a peak of 13 at 2.5 eV.", "Light of 589 nm lies above the direct gap, so the index there is the real part of a complex one, which we haven't tested and which can change fast with the wavelength. The mean index doesn't rise from 656 nm to 486, where it is 3.40 and 3.06, so it has no Abbe number.", "Sunlight (AM1.5G) offers 68.9 mA/cm² above the band gap of 0.30 eV, of which a film 500 nm thick on a mirror, with no reflection at its front, absorbs 64.5. With only the radiative loss of a perfect absorber with that gap, a film's efficiency would be 4.8%.", "Spin–orbit coupling, which is left out, narrows the least direct gap by 0.18 eV, and may move the onsets by as much. A solar cell's efficiency could be far from this one.", "Spin–orbit coupling may invert these bands, which would make this spectrum's edge false.", "The onsets share the error of HSE06's gap. In our tests on 27 semiconductors to which it gave under 1 eV, HSE06 missed the measured gap by 0.2 eV on average.", "The remaining notes are on the crystal's structure and ground state.", "The crystal lies 15 meV per atom above another structure of this formula, one from the Materials Project in space group Fm-3m.", "Spin–orbit coupling takes the ground state's density of states at the Fermi level from 0.00 to 0.05 per eV per atom."]}, "run_times": {"this_property": ["HSE06 single point with band energies, 3 runs (8 atoms, 54 k-points): from 11 s (bands at 6 k-points) to 15 s (bands at 4 k-points) on 16 vCPUs, summing to 37 s.", "r²SCAN+rVV10 single point with independent-particle optics (8 atoms, 120 k-points, 60-point k-mesh for the optics, 93 bands, k·p interpolation between the k-points): 72 s on 4 vCPUs (Intel Xeon).", "r²SCAN+rVV10 single point with independent-particle optics (8 atoms, 120 k-points, 1 k-point for the optics, 12 empty bands): 43 s on 4 vCPUs (Intel Xeon).", "Together these used 18 vCPU-minutes."]}}